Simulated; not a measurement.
{"material": "amorphous SiO₂/largely crystalline HfO₂ with an oxide layer of 50% Sc and 50% Y", "family": "dipole layers between amorphous silica and largely crystalline hafnia", "design": {"dopant": "Y", "codopant": "Sc", "share": 50}, "added_cations_1e14_per_cm2": {"Sc": 3.63, "Y": 3.63}, "method": "Learned potentials made this structure. NEP89 quenched the two films, and PET-MAD relaxed them, and then, with every mass set to 25 u, melted the middle of the stack at 5000 K, held it at 3200 K for 4.5 ps, cooled it to 1400 K in 9 ps and then to 100 K, and relaxed it. r²SCAN at 500 eV (PAW, Γ point, dipole correction) then relaxed it for up to 12 steps, towards 0.12 eV/Å. Atoms tagged 0 stayed where the potentials put them, and those tagged 2 moved as one body. The undoped stacks' and crystalline oxides' values were calculated beforehand in the DFT code, with the same PAW files. A threshold shift is the vacuum step of a blank, which is the same stack with a layer of HfO₂, less this stack's.", "check_against_measurements": "This method missed its check: for six elements, differences between mean shifts were 0.32 V off, where 0.25 was allowed and predicting no change gives 0.44. That supports a large change's direction, and not its size. The other quantities are unchecked. Measured with Sc alone, in other stacks: −0.05 V for a whole film of its oxide, with fixed charge taken out (Adachi et al., ECS Transactions 11(4), 157, 2007). Measured with Y alone, in other stacks: −0.14 V for 0.1 nm of its oxide, and −0.22 V for 0.7 nm (Zheng et al., IEEE Transactions on Electron Devices, 2022).", "limits": "There is no silicon channel, gate metal or fixed charge, and the layer was put at the interface by hand. The potentials have no explicit long-range electrostatics. PET-MAD's energies favour large dipoles more than r²SCAN's do, so it probably exaggerates differences between layers. The slab's free faces can set its gap. The melt's height is fixed by an assumed volume for each oxide, which the added thickness mostly repeats.", "note": "This is one small glass. Its step scatters from glass to glass by 0.6 to 1.2 V, depending on the layer, so only the mean of many is a prediction. A state's shares are as the DFT code divides it among the atoms, and another division would give other shares.", "zero_of_the_shifts": "The blank only adds HfO₂ to HfO₂, which should shift nothing, yet its vacuum step lies 0.26 ± 0.05 V from that of the stack with no layer, for an unknown cause. So the zero of these shifts is unsure by about that much, and those from the blank were mostly more negative than the measured ones.", "threshold_shift_of_all_cells_V": {"mean": -0.287, "standard_error": 0.081, "cells": 128, "mean_from_the_stack_with_no_layer": -0.023}, "r2SCAN": {"vacuum_step_hafnia_less_silica_eV": 0.071, "slab_gap_eV": 3.386, "highest_filled_state_shares": {"O": 0.95, "Si": 0.0, "Hf": 0.05, "Sc": 0.0, "Y": 0.0}, "lowest_empty_state_shares": {"O": 0.32, "Si": 0.01, "Hf": 0.14, "Sc": 0.51, "Y": 0.03}, "threshold_shift_V": -1.711, "largest_force_left_eV_per_angstrom": 0.095, "dopants": {"Sc": {"effective_coordination_number": 4.89, "oxygen_bond_angstrom": 2.102, "share_of_its_oxygens_on_Si": 0.24, "share_of_its_oxygens_on_Hf": 0.76}, "Y": {"effective_coordination_number": 4.87, "oxygen_bond_angstrom": 2.25, "share_of_its_oxygens_on_Si": 0.2, "share_of_its_oxygens_on_Hf": 0.85}}, "Si_O_Si_bridges": 44, "oxygens_on_one_Si": 8, "O_O_bonds": 0}, "HSE06_on_that_structure": {"vacuum_step_hafnia_less_silica_eV": 0.048, "slab_gap_eV": 4.552}, "structure_from_the_learned_potentials": {"cell_angstrom": [10.5, 10.5, 29.0], "elements": "O O Si O Si O Si O O O O Si O Si O O Si O O O O O O Si O O O O Si O O O Si Si Si O O Si O O Si O Si O O Si Si O O Si O Si Si O Si Si O O O O O O O O O O O Si O O Si Si O O Hf Hf O O O Hf Hf O O O O Hf Hf O Hf O Hf Hf O O O O O O O Hf Hf O O O O O O O O O Hf Hf O O O Hf Hf O O Hf O Hf O O O O Hf O Hf Hf O Hf Hf O O O O O Hf O Hf O O O Sc O Y O Y O Sc O Y O Y Sc O O O O O O Sc O", "tags": "00001100111011010101000000110000100001011011001110101111010001100100101011122122111212212221211121221111211112211212122221222111222112221212122111111111111111111111", "positions_angstrom": [[2.664, 7.051, 7.581], [5.564, 3.476, 8.052], [6.219, 0.589, 7.082], [2.446, 10.055, 8.992], [5.203, 7.001, 10.955], [6.059, 1.705, 10.503], [6.163, 3.412, 6.552], [1.375, 8.033, 5.548], [6.502, 10.438, 12.91], [6.477, 6.712, 10.008], [10.249, 7.213, 12.44], [8.824, 4.387, 7.37], [5.132, 8.509, 11.729], [9.818, 0.419, 11.191], [7.292, 1.156, 8.194], [2.361, 7.276, 12.634], [5.41, 6.345, 6.058], [3.929, 7.092, 9.947], [6.736, 7.254, 5.749], [0.314, 0.005, 10.029], [0.376, 8.959, 7.8], [8.032, 5.595, 8.05], [9.531, 3.603, 8.61], [0.558, 3.048, 8.632], [3.46, 4.846, 8.631], [6.916, 9.828, 6.348], [5.141, 5.968, 12.116], [8.64, 1.288, 10.507], [0.179, 8.973, 6.201], [4.008, 6.889, 5.364], [3.392, 2.081, 8.653], [5.607, 4.732, 5.735], [1.056, 3.89, 11.582], [7.649, 8.38, 6.54], [3.836, 6.4, 8.508], [9.908, 4.815, 6.229], [5.872, 1.86, 6.085], [9.012, 7.922, 11.612], [5.21, 6.528, 7.657], [1.145, 8.03, 10.276], [9.654, 2.531, 13.275], [7.77, 8.082, 8.15], [6.589, 9.277, 11.831], [8.976, 7.127, 10.202], [9.162, 8.438, 5.902], [3.307, 0.58, 8.03], [7.799, 6.812, 9.104], [10.44, 2.615, 14.721], [10.1, 3.799, 12.347], [0.934, 4.253, 6.124], [1.273, 5.449, 11.126], [4.21, 3.451, 8.916], [7.236, 0.869, 9.822], [5.419, 2.955, 12.865], [1.055, 9.309, 9.242], [4.896, 2.261, 11.484], [0.987, 2.714, 5.502], [4.33, 3.487, 10.554], [1.383, 4.032, 7.653], [1.86, 5.415, 5.491], [4.829, 0.07, 7.778], [1.045, 3.037, 10.178], [6.961, 9.816, 10.333], [2.594, 0.757, 6.575], [7.766, 3.491, 6.57], [10.389, 1.252, 12.469], [0.278, 0.039, 5.695], [2.464, 6.873, 5.961], [1.422, 6.071, 15.58], [0.528, 1.597, 7.884], [1.221, 7.009, 11.557], [1.073, 1.298, 6.354], [8.472, 8.197, 18.828], [10.236, 5.306, 18.012], [5.555, 7.745, 16.124], [2.548, 8.72, 23.215], [1.077, 8.723, 21.821], [5.134, 3.317, 17.639], [9.048, 8.732, 21.614], [2.55, 1.718, 23.214], [6.666, 8.68, 19.577], [0.964, 7.252, 19.706], [6.272, 9.031, 17.655], [1.402, 10.472, 23.636], [10.079, 7.999, 16.99], [2.549, 5.216, 23.212], [10.466, 3.47, 22.099], [2.016, 1.179, 16.05], [7.802, 5.222, 23.199], [3.847, 6.969, 23.585], [5.212, 6.971, 22.109], [5.599, 1.743, 19.038], [3.846, 10.47, 23.59], [7.63, 7.718, 15.894], [4.165, 6.78, 14.733], [2.135, 3.974, 17.263], [9.049, 1.721, 21.617], [3.303, 5.839, 18.649], [1.08, 5.219, 21.816], [5.21, 10.471, 22.112], [5.436, 5.13, 18.809], [2.512, 9.841, 14.182], [4.223, 0.912, 17.658], [1.873, 9.46, 18.156], [3.794, 8.725, 21.629], [5.27, 3.466, 20.028], [7.328, 5.524, 18.572], [5.292, 5.907, 16.93], [9.701, 9.902, 15.175], [6.324, 8.722, 21.816], [5.213, 3.47, 22.109], [3.594, 2.608, 16.566], [7.534, 1.722, 18.907], [6.326, 1.719, 21.822], [8.096, 2.316, 13.555], [10.467, 6.971, 22.098], [0.08, 8.909, 18.796], [9.099, 6.974, 23.567], [6.656, 10.469, 23.634], [7.801, 8.722, 23.201], [9.052, 5.223, 21.614], [8.697, 6.417, 17.466], [1.402, 3.471, 23.636], [9.097, 10.474, 23.577], [3.798, 1.718, 21.628], [0.035, 3.308, 19.99], [0.047, 1.053, 16.07], [5.572, 10.348, 19.963], [7.804, 1.72, 23.205], [10.464, 10.474, 22.102], [3.846, 3.466, 23.585], [8.178, 9.59, 16.554], [9.484, 1.759, 19.247], [6.326, 5.222, 21.815], [6.657, 3.474, 23.63], [1.404, 6.968, 23.63], [4.886, 9.301, 15.093], [9.097, 3.472, 23.57], [3.204, 5.814, 16.477], [3.798, 5.217, 21.628], [6.386, 1.419, 14.172], [1.08, 1.722, 21.82], [6.658, 6.973, 23.628], [10.337, 0.052, 19.994], [3.77, 8.417, 13.574], [9.345, 9.49, 11.745], [10.378, 7.423, 14.925], [2.2, 3.4, 12.638], [1.33, 4.972, 19.384], [9.56, 0.094, 17.679], [0.212, 4.329, 16.319], [7.531, 7.987, 12.282], [3.125, 8.0, 19.323], [9.286, 5.636, 15.653], [3.918, 4.76, 13.257], [2.797, 1.213, 13.593], [3.756, 4.21, 15.319], [4.367, 1.596, 14.883], [7.223, 0.632, 15.775], [5.364, 7.175, 19.849], [3.688, 8.003, 17.105], [3.852, 1.109, 11.947], [3.33, 9.984, 16.454], [10.113, 2.528, 17.37]]}, "structure_after_r2SCAN": {"cell_angstrom": [10.5, 10.5, 29.0], "elements": "O O Si O Si O Si O O O O Si O Si O O Si O O O O O O Si O O O O Si O O O Si Si Si O O Si O O Si O Si O O Si Si O O Si O Si Si O Si Si O O O O O O O O O O O Si O O Si Si O O Hf Hf O O O Hf Hf O O O O Hf Hf O Hf O Hf Hf O O O O O O O Hf Hf O O O O O O O O O Hf Hf O O O Hf Hf O O Hf O Hf O O O O Hf O Hf Hf O Hf Hf O O O O O Hf O Hf O O O Sc O Y O Y O Sc O Y O Y Sc O O O O O O Sc O", "tags": "00001100111011010101000000110000100001011011001110101111010001100100101011122122111212212221211121221111211112211212122221222111222112221212122111111111111111111111", "positions_angstrom": [[2.664, 7.051, 7.581], [5.564, 3.476, 8.052], [6.219, 0.589, 7.082], [2.446, 10.055, 8.992], [5.232, 6.99, 10.928], [6.018, 1.678, 10.46], [6.163, 3.412, 6.552], [1.375, 8.033, 5.548], [6.567, 10.464, 12.819], [6.488, 6.715, 9.968], [10.285, 7.216, 12.373], [8.824, 4.387, 7.37], [5.161, 8.504, 11.677], [9.805, 0.425, 11.17], [7.292, 1.156, 8.194], [2.388, 7.202, 12.554], [5.41, 6.345, 6.058], [3.937, 7.088, 9.944], [6.736, 7.254, 5.749], [0.299, 0.01, 10.007], [0.376, 8.959, 7.8], [8.032, 5.595, 8.05], [9.531, 3.603, 8.61], [0.558, 3.048, 8.632], [3.46, 4.846, 8.631], [6.916, 9.828, 6.348], [5.225, 5.944, 12.068], [8.62, 1.292, 10.498], [0.179, 8.973, 6.201], [4.008, 6.889, 5.364], [3.392, 2.081, 8.653], [5.607, 4.732, 5.735], [1.033, 3.902, 11.523], [7.649, 8.38, 6.54], [3.836, 6.4, 8.508], [9.908, 4.815, 6.229], [5.872, 1.86, 6.085], [9.029, 7.923, 11.578], [5.21, 6.528, 7.657], [1.167, 8.029, 10.23], [9.623, 2.582, 13.173], [7.77, 8.082, 8.15], [6.617, 9.274, 11.783], [9.002, 7.12, 10.172], [9.162, 8.438, 5.902], [3.307, 0.58, 8.03], [7.816, 6.811, 9.094], [10.438, 2.721, 14.586], [10.047, 3.829, 12.21], [0.934, 4.253, 6.124], [1.246, 5.445, 11.007], [4.21, 3.451, 8.916], [7.223, 0.862, 9.814], [5.407, 2.94, 12.828], [1.052, 9.32, 9.233], [4.877, 2.241, 11.466], [0.987, 2.714, 5.502], [4.32, 3.487, 10.549], [1.383, 4.032, 7.653], [1.86, 5.415, 5.491], [4.829, 0.07, 7.778], [1.068, 3.005, 10.154], [6.977, 9.795, 10.275], [2.594, 0.757, 6.575], [7.766, 3.491, 6.57], [10.384, 1.283, 12.42], [0.278, 0.039, 5.695], [2.464, 6.873, 5.961], [1.564, 6.105, 15.401], [0.528, 1.597, 7.884], [1.233, 6.988, 11.483], [1.073, 1.298, 6.354], [8.577, 8.347, 18.558], [10.337, 5.382, 17.81], [5.662, 7.789, 15.942], [2.77, 8.785, 22.99], [1.3, 8.788, 21.596], [5.228, 3.366, 17.453], [9.271, 8.796, 21.389], [2.772, 1.783, 22.989], [6.776, 8.746, 19.357], [1.066, 7.32, 19.517], [6.333, 9.092, 17.45], [1.625, 10.536, 23.41], [10.218, 8.077, 16.808], [2.772, 5.281, 22.987], [10.688, 3.534, 21.874], [2.054, 1.266, 15.841], [8.025, 5.286, 22.974], [4.069, 7.034, 23.359], [5.434, 7.035, 21.884], [5.73, 1.81, 18.848], [4.068, 10.534, 23.365], [7.729, 7.774, 15.737], [4.228, 6.805, 14.587], [2.225, 4.035, 17.124], [9.271, 1.785, 21.392], [3.434, 5.909, 18.481], [1.303, 5.284, 21.591], [5.432, 10.535, 21.886], [5.571, 5.211, 18.63], [2.493, 9.792, 14.14], [4.259, 0.962, 17.542], [1.996, 9.508, 17.952], [4.017, 8.789, 21.404], [5.502, 3.544, 19.817], [7.448, 5.642, 18.366], [5.401, 5.948, 16.734], [9.752, 9.984, 15.008], [6.547, 8.786, 21.59], [5.436, 3.534, 21.883], [3.652, 2.652, 16.456], [7.662, 1.757, 18.709], [6.549, 1.783, 21.597], [8.076, 2.356, 13.46], [10.69, 7.035, 21.872], [0.208, 8.989, 18.625], [9.322, 7.038, 23.342], [6.879, 10.533, 23.408], [8.024, 8.786, 22.975], [9.275, 5.287, 21.389], [8.822, 6.503, 17.244], [1.624, 3.535, 23.41], [9.32, 10.538, 23.352], [4.021, 1.782, 21.403], [0.22, 3.358, 19.774], [0.081, 1.133, 15.904], [5.722, 10.408, 19.75], [8.026, 1.784, 22.98], [10.686, 10.538, 21.877], [4.069, 3.531, 23.359], [8.286, 9.627, 16.432], [9.619, 1.822, 19.073], [6.549, 5.286, 21.589], [6.88, 3.539, 23.405], [1.627, 7.032, 23.405], [4.979, 9.323, 14.87], [9.319, 3.537, 23.345], [3.325, 5.847, 16.33], [4.021, 5.281, 21.403], [6.398, 1.411, 14.116], [1.303, 1.786, 21.594], [6.881, 7.037, 23.403], [10.548, 0.144, 19.782], [3.793, 8.427, 13.474], [9.359, 9.488, 11.727], [10.59, 7.534, 14.773], [2.156, 3.437, 12.594], [1.438, 5.046, 19.176], [9.681, 0.163, 17.516], [0.31, 4.404, 16.13], [7.548, 7.977, 12.236], [3.256, 8.064, 19.158], [9.434, 5.747, 15.44], [3.889, 4.805, 13.152], [2.773, 1.197, 13.58], [3.851, 4.217, 15.18], [4.384, 1.536, 14.807], [7.288, 0.68, 15.698], [5.502, 7.229, 19.635], [3.813, 8.062, 16.941], [3.819, 1.098, 11.912], [3.41, 10.033, 16.319], [10.199, 2.611, 17.196]]}, "run_times": ["melt and quench of 2 cells with the learned potential PET-MAD, 64 runs (164 atoms): 2,066 to 5,312 s each on 4 vCPUs (AMD EPYC, Intel Xeon).", "r²SCAN relaxation, 128 runs (164 atoms): 88 to 698 s each on 16 vCPUs (AMD EPYC, Intel Xeon).", "HSE06 single point, 4 runs (164 atoms): 453 to 908 s each on 16 vCPUs (AMD EPYC, Intel Xeon)."]}